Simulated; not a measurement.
{"series": "added X (4.6 per nm², or 1/4 for each (1×1) cell of the unreconstructed face), on bare Cu(111)", "what_changes": "the halogen X", "about": "These values are gathered from the members' own records, and the series may have further members that aren't given here. A pair of members is compared in the methods that have both. The methods disagree on it if two put it in opposite orders, each by more than any stated margin, and it's otherwise too close to tell if one is within that margin. Signs are counted likewise. A percentage is null where the mean size is within the margin. Agreement between methods doesn't show that they're right.", "quantities": [{"quantity": "the mean energy of 1/2 X₂(g) → X(surface), in eV", "methods_and_checks": ["r²SCAN+rVV10, on the lowest structures that a search on learned potentials and DFT's relaxations found. A mean or a change counts from the starting surface. RPBE and rev-vdW-DF2 are single points on the r²SCAN+rVV10 structures and lattice, and of those only rev-vdW-DF2 has dispersion. The cell keeps the untreated lattice, so a modified layer can be strained. Energies have no zero-point, thermal or spin–orbit terms, and none is a barrier. Against measurements, r²SCAN+rVV10 overbound atoms on metals by a mean 12% of their bonds (28% for halogens), where RPBE erred by 5%, and its shifts of levels were off by 38%. Both missed our marks."], "members": [{"member": "F", "note": "The added atoms lie on the surface, and break none of its back bonds.", "r²SCAN+rVV10": -3.19, "RPBE": -2.43, "rev-vdW-DF2": -2.8}, {"member": "Cl", "note": "The added atoms lie on the surface, and break none of its back bonds.", "r²SCAN+rVV10": -2.33, "RPBE": -1.49, "rev-vdW-DF2": -1.95}, {"member": "Br", "note": "The added atoms lie on the surface, and break none of its back bonds.", "r²SCAN+rVV10": -2.21, "RPBE": -1.35, "rev-vdW-DF2": -1.84}, {"member": "I", "note": "The added atoms lie on the surface, and break none of its back bonds.", "r²SCAN+rVV10": -2.07, "RPBE": -1.15, "rev-vdW-DF2": -1.73}], "agreement": {"margin": 0.03, "all methods": {"on_each_member's_sign": {"agree": 4, "disagree": 0}, "on_each_pair's_order": {"agree": 6, "disagree": 0}}, "RPBE against r²SCAN+rVV10": {"on_each_member's_sign": {"agree": 4, "disagree": 0}, "on_each_pair's_order": {"agree": 6, "disagree": 0}, "mean_difference": 0.845, "mean_absolute_difference_as_percent_of_the_mean_size": 34.5, "mean_absolute_difference_in_changes_between_members_as_percent_of_their_mean_size": 14.4}, "rev-vdW-DF2 against r²SCAN+rVV10": {"on_each_member's_sign": {"agree": 4, "disagree": 0}, "on_each_pair's_order": {"agree": 6, "disagree": 0}, "mean_difference": 0.37, "mean_absolute_difference_as_percent_of_the_mean_size": 15.1, "mean_absolute_difference_in_changes_between_members_as_percent_of_their_mean_size": 4.6}}}, {"quantity": "the change of the work function, in eV", "methods_and_checks": ["r²SCAN+rVV10, on the lowest structures that a search on learned potentials and DFT's relaxations found. A mean or a change counts from the starting surface. RPBE and rev-vdW-DF2 are single points on the r²SCAN+rVV10 structures and lattice, and of those only rev-vdW-DF2 has dispersion. The cell keeps the untreated lattice, so a modified layer can be strained. Energies have no zero-point, thermal or spin–orbit terms, and none is a barrier. Against measurements, r²SCAN+rVV10 overbound atoms on metals by a mean 12% of their bonds (28% for halogens), where RPBE erred by 5%, and its shifts of levels were off by 38%. Both missed our marks."], "members": [{"member": "F", "r²SCAN+rVV10": 0.67, "RPBE": 0.66, "rev-vdW-DF2": 0.69}, {"member": "Cl", "r²SCAN+rVV10": 0.29, "RPBE": 0.33, "rev-vdW-DF2": 0.27}, {"member": "Br", "r²SCAN+rVV10": 0.1, "RPBE": 0.13, "rev-vdW-DF2": 0.06}, {"member": "I", "r²SCAN+rVV10": -0.25, "RPBE": -0.2, "rev-vdW-DF2": -0.29}], "agreement": {"margin": 0.03, "all methods": {"on_each_member's_sign": {"agree": 4, "disagree": 0}, "on_each_pair's_order": {"agree": 6, "disagree": 0}}, "RPBE against r²SCAN+rVV10": {"on_each_member's_sign": {"agree": 4, "disagree": 0}, "on_each_pair's_order": {"agree": 6, "disagree": 0}, "mean_difference": 0.0275, "mean_absolute_difference_as_percent_of_the_mean_size": 9.9, "mean_absolute_difference_in_changes_between_members_as_percent_of_their_mean_size": 6.4}, "rev-vdW-DF2 against r²SCAN+rVV10": {"on_each_member's_sign": {"agree": 4, "disagree": 0}, "on_each_pair's_order": {"agree": 6, "disagree": 0}, "mean_difference": -0.02, "mean_absolute_difference_as_percent_of_the_mean_size": 9.2, "mean_absolute_difference_in_changes_between_members_as_percent_of_their_mean_size": 6.8}}}, {"quantity": "the energy to take off Cu(g), in eV", "methods_and_checks": ["r²SCAN+rVV10. Each value is one local removal from the lowest structure that a search found, with ligands from within 5 Å. What stays behind was only relaxed, so a value is an upper bound, and can jump by several eV between members with the atom that was within reach and how well its hole heals. All the methods share those structures, so their agreement doesn't make such a jump a trend in etching. None has been checked against a measurement. RPBE and rev-vdW-DF2 are single points on the r²SCAN+rVV10 structures and lattice, and of those only rev-vdW-DF2 has dispersion. The cell keeps the untreated lattice, so a modified layer can be strained. Energies have no zero-point, thermal or spin–orbit terms, and none is a barrier."], "members": [{"member": "F", "note": "Bonds cut: 9 Cu–Cu and 1 Cu–F.", "r²SCAN+rVV10": 4.61, "RPBE": 3.13, "rev-vdW-DF2": 3.9}, {"member": "Cl", "note": "Bonds cut: 9 Cu–Cu and 1 Cu–Cl.", "r²SCAN+rVV10": 4.63, "RPBE": 3.25, "rev-vdW-DF2": 3.97}, {"member": "Br", "note": "Bonds cut: 9 Cu–Cu and 1 Cu–Br.", "r²SCAN+rVV10": 4.7, "RPBE": 3.34, "rev-vdW-DF2": 4.04}, {"member": "I", "note": "Bonds cut: 9 Cu–Cu and 1 Cu–I.", "r²SCAN+rVV10": 4.75, "RPBE": 3.4, "rev-vdW-DF2": 4.09}], "agreement": {"margin": 0.03, "all methods": {"on_each_member's_sign": {"agree": 4, "disagree": 0}, "on_each_pair's_order": {"agree": 5, "disagree": 0, "too_close_to_tell": 1}}, "RPBE against r²SCAN+rVV10": {"on_each_member's_sign": {"agree": 4, "disagree": 0}, "on_each_pair's_order": {"agree": 5, "disagree": 0, "too_close_to_tell": 1}, "mean_difference": -1.39, "mean_absolute_difference_as_percent_of_the_mean_size": 29.8, "mean_absolute_difference_in_changes_between_members_as_percent_of_their_mean_size": 83.7}, "rev-vdW-DF2 against r²SCAN+rVV10": {"on_each_member's_sign": {"agree": 4, "disagree": 0}, "on_each_pair's_order": {"agree": 5, "disagree": 0, "too_close_to_tell": 1}, "mean_difference": -0.673, "mean_absolute_difference_as_percent_of_the_mean_size": 14.4, "mean_absolute_difference_in_changes_between_members_as_percent_of_their_mean_size": 30.6}}}, {"quantity": "the energy to take off CuX(g), in eV", "methods_and_checks": ["r²SCAN+rVV10. Each value is one local removal from the lowest structure that a search found, with ligands from within 5 Å. What stays behind was only relaxed, so a value is an upper bound, and can jump by several eV between members with the atom that was within reach and how well its hole heals. All the methods share those structures, so their agreement doesn't make such a jump a trend in etching. None has been checked against a measurement. RPBE and rev-vdW-DF2 are single points on the r²SCAN+rVV10 structures and lattice, and of those only rev-vdW-DF2 has dispersion. The cell keeps the untreated lattice, so a modified layer can be strained. Energies have no zero-point, thermal or spin–orbit terms, and none is a barrier."], "members": [{"member": "F", "note": "Bonds cut: 9 Cu–Cu and 2 Cu–F. It had 1 of its 1 ligand already.", "r²SCAN+rVV10": 4.54, "RPBE": 2.7, "rev-vdW-DF2": 3.66}, {"member": "Cl", "note": "Bonds cut: 9 Cu–Cu and 2 Cu–Cl. It had 1 of its 1 ligand already.", "r²SCAN+rVV10": 4.59, "RPBE": 2.69, "rev-vdW-DF2": 3.8}, {"member": "Br", "note": "Bonds cut: 9 Cu–Cu and 2 Cu–Br. It had 1 of its 1 ligand already.", "r²SCAN+rVV10": 4.85, "RPBE": 2.89, "rev-vdW-DF2": 4.05}, {"member": "I", "note": "Bonds cut: 9 Cu–Cu and 2 Cu–I. It had 1 of its 1 ligand already.", "r²SCAN+rVV10": 4.93, "RPBE": 2.84, "rev-vdW-DF2": 4.12}], "agreement": {"margin": 0.03, "all methods": {"on_each_member's_sign": {"agree": 4, "disagree": 0}, "on_each_pair's_order": {"agree": 4, "disagree": 1, "too_close_to_tell": 1}}, "RPBE against r²SCAN+rVV10": {"on_each_member's_sign": {"agree": 4, "disagree": 0}, "on_each_pair's_order": {"agree": 4, "disagree": 1, "too_close_to_tell": 1}, "mean_difference": -1.95, "mean_absolute_difference_as_percent_of_the_mean_size": 41.2, "mean_absolute_difference_in_changes_between_members_as_percent_of_their_mean_size": 56.6}, "rev-vdW-DF2 against r²SCAN+rVV10": {"on_each_member's_sign": {"agree": 4, "disagree": 0}, "on_each_pair's_order": {"agree": 6, "disagree": 0}, "mean_difference": -0.82, "mean_absolute_difference_as_percent_of_the_mean_size": 17.3, "mean_absolute_difference_in_changes_between_members_as_percent_of_their_mean_size": 19.6}}}, {"quantity": "the energy to take off CuX₂(g), in eV", "methods_and_checks": ["r²SCAN+rVV10. Each value is one local removal from the lowest structure that a search found, with ligands from within 5 Å. What stays behind was only relaxed, so a value is an upper bound, and can jump by several eV between members with the atom that was within reach and how well its hole heals. All the methods share those structures, so their agreement doesn't make such a jump a trend in etching. None has been checked against a measurement. RPBE and rev-vdW-DF2 are single points on the r²SCAN+rVV10 structures and lattice, and of those only rev-vdW-DF2 has dispersion. The cell keeps the untreated lattice, so a modified layer can be strained. Energies have no zero-point, thermal or spin–orbit terms, and none is a barrier."], "members": [{"member": "F", "note": "Bonds cut: 9 Cu–Cu and 5 Cu–F. It had 1 of its 2 ligands, and took 1 from other atoms. With the rest in its lowest known form it would be 4.47 eV in r²SCAN+rVV10.", "r²SCAN+rVV10": 4.68, "RPBE": 2.64, "rev-vdW-DF2": 3.86}, {"member": "Cl", "note": "Bonds cut: 9 Cu–Cu and 5 Cu–Cl. It had 1 of its 2 ligands, and took 1 from other atoms. With the rest in its lowest known form it would be 5.00 eV in r²SCAN+rVV10.", "r²SCAN+rVV10": 5.19, "RPBE": 2.88, "rev-vdW-DF2": 4.35}, {"member": "Br", "note": "Bonds cut: 9 Cu–Cu and 5 Cu–Br. It had 1 of its 2 ligands, and took 1 from other atoms. With the rest in its lowest known form it would be 5.20 eV in r²SCAN+rVV10.", "r²SCAN+rVV10": 5.4, "RPBE": 2.98, "rev-vdW-DF2": 4.53}, {"member": "I", "note": "Bonds cut: 9 Cu–Cu and 5 Cu–I. It had 1 of its 2 ligands, and took 1 from other atoms. With the rest in its lowest known form it would be 5.35 eV in r²SCAN+rVV10.", "r²SCAN+rVV10": 5.65, "RPBE": 2.99, "rev-vdW-DF2": 4.74}], "agreement": {"margin": 0.03, "all methods": {"on_each_member's_sign": {"agree": 4, "disagree": 0}, "on_each_pair's_order": {"agree": 5, "disagree": 0, "too_close_to_tell": 1}}, "RPBE against r²SCAN+rVV10": {"on_each_member's_sign": {"agree": 4, "disagree": 0}, "on_each_pair's_order": {"agree": 5, "disagree": 0, "too_close_to_tell": 1}, "mean_difference": -2.36, "mean_absolute_difference_as_percent_of_the_mean_size": 45.1, "mean_absolute_difference_in_changes_between_members_as_percent_of_their_mean_size": 63.1}, "rev-vdW-DF2 against r²SCAN+rVV10": {"on_each_member's_sign": {"agree": 4, "disagree": 0}, "on_each_pair's_order": {"agree": 6, "disagree": 0}, "mean_difference": -0.86, "mean_absolute_difference_as_percent_of_the_mean_size": 16.4, "mean_absolute_difference_in_changes_between_members_as_percent_of_their_mean_size": 9.6}}}]}